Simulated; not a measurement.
{"step": "SiCl3F* → SiCl2F* + Cl*", "face": "IrSi(011)", "about": "Part of a network of reactions for the thermal atomic layer deposition of IrSi on itself. The slab was cut from the crystal at rev-vdW-DF2's lattice (a = 5.556, b = 3.295, c = 6.265 Å), and is 7.4 Å thick, with its lowest 50% of atoms held and Si outermost. In rev-vdW-DF2 it had the lowest surface energy, by only 1 to 3%, of 38 endings of 9 low-index faces that aren't polar, each in its smallest cell, at chemical potentials midway between those of the film's equilibria with its two neighbouring solids. In rev-vdW-DF2's tests of this slab with Cl, CO and an adatom, a finer k-mesh than the energies' moved an energy of adsorption by up to 0.03 eV (1.6%), and more held layers by 0.07 eV (4.1%), where the percentages are of those energies' mean size.", "method": "Plane-wave PAW DFT in our DFT code. rev-vdW-DF2 made the structures and vibrations, from starts that learned potentials proposed, and r²SCAN+rVV10, optB88-vdW and RPBE are single points on those structures. optB88-vdW is close kin to rev-vdW-DF2, so their agreement shows little, and RPBE has no dispersion, so it binds large fragments too weakly. A star marks what is adsorbed. Each fragment is alone in its cell on a clean face, where a film that grows is crowded and rough. Energies are electronic, with no zero-point energy unless they say so. The slab is Ir48Si48, with its lowest 48 atoms held, in a cell of 1.57 nm² by 25 Å, with a dipole correction. Its k-mesh is 2×2 shifted for structures and 2×2 shifted for energies, which are extrapolated from a Gaussian smearing of 0.2 eV. Each energy had a search for lower electronic states. rev-vdW-DF2's also tested for a magnet, and the other methods have spin only where it found one. Wavenumbers are with the slab held still, so by the reduced mass the stretch of a bond to one of its atoms is too low, by up to about half where that atom is much the lighter. Reactants and products are each at their lowest found, and apart, from runs that aren't among those timed here. For a metal complex that any cycle doses, a whole silane, H2, O2, O3 and N2O, that is only among the forms in which it lands from the gas. Free molecules and solids were relaxed in rev-vdW-DF2 too, in cells and meshes of their own, and each method has one cutoff for them and the slab. Atoms count as bonded within 1.22 times the sum of their covalent radii plus 0.1 Å, and hollows of different stacking aren't told apart.", "search": "The learned potential PET-MAD began 18 scans and 40 guesses with the bonds half made, and refined the lowest, which it also tried at 24 other places. Another learned potential climbed from 32 copies of the lowest tops. DFT tried 4 of the lowest paths, and a lower one may exist. Moves between sites and conformers are taken to be faster than the step. One calculator jumped between all these structures, which is the likely cause of any warning on its trajectory's energy.", "known_errors": ["Against 15 barriers of small molecules on Ru, Rh, Ir and NiAl, derived from measurements (three are those of functionals that match molecular beams, one of them RPBE), the mean absolute error was 0.41 eV (46% of the mean size) in rev-vdW-DF2, 0.50 (55%) in r²SCAN+rVV10, 0.35 (39%) in optB88-vdW and 0.16 (18%) in RPBE. On average rev-vdW-DF2 put the 7 from the gas 0.56 eV (77%) too low, the 5 splittings on the surface 0.29 eV (31%) too low and the 3 recombinations 0.28 eV (22%) too high. In rev-vdW-DF2, 29 differences between them of over 0.2 eV (0.87 on average) were 58% off, and 86% had the right sign. So rev-vdW-DF2 missed our pass mark (0.2 eV and 25%, with differences under 50% off and 85% right in sign). RPBE met it. Trends between faces are barely tested. No measured case had a halogen, a precursor or a large ligand, or was on Mo or a silicide.", "A random 162 steps were searched again on PET-MAD alone, about three times as hard and from another seed. In rev-vdW-DF2 its top was over 0.1 eV lower (about 14% of a typical barrier) in 24, and that much higher in 11. Only 10 of the lower ones were converged saddles that lead to the products, and those were at most 0.5 eV lower.", "As a test of the program alone, VASP made r²SCAN+rVV10 single points on the same structures for 1099 steps of smaller fragments without spin. Its barriers differed from our DFT code's by a mean 0.004 eV (0.6% of their mean size), and by at most 0.03."], "outcome": "The top is a saddle that was converged on DFT's forces, with a negative curvature along its mode. DFT relaxations from its two sides gave the structures before and after it. Those could stop at 0.05 eV/Å, so either may be a shelf and no true minimum.", "top_above_the_reactants_eV": {"rev-vdW-DF2": 0.74, "r²SCAN+rVV10": 0.72, "optB88-vdW": 0.87, "RPBE": 1.09, "range": "0.37 eV, 43% of their mean size (0.15 eV without RPBE)"}, "top_above_the_free_molecule_eV": {"rev-vdW-DF2": 0.32, "r²SCAN+rVV10": 0.22, "optB88-vdW": 0.34, "RPBE": 1.35, "range": "1.13 eV, 203% of their mean size (0.12 eV without RPBE)", "signs": "agree"}, "reaction_energy_eV": {"rev-vdW-DF2": -1.66, "r²SCAN+rVV10": -1.89, "optB88-vdW": -1.51, "RPBE": -1.34, "range": "0.55 eV, 34% of their mean size (0.38 eV without RPBE)", "signs": "agree"}, "rates": {"about": "By transition-state theory, at kT/h over the highest in free energy of the top and the two sides, with no tunnelling, diffusion or count of equivalent paths. Where two fragments meet, a constant is per site, and is to be multiplied by both coverages. The adsorbate's atoms vibrate harmonically on a rigid slab, with imaginary modes and those under 50 cm⁻¹ raised to that, which understates the entropy of what is loosely bound.", "°C": [200, 300, 400], "forward": {"rev-vdW-DF2_zero_point_change_to_the_top_eV": -0.03, "rev-vdW-DF2_prefactor_over_the_top_at_300_°C_per_s": "1.8e+12", "log10_rate_constant_per_s": {"rev-vdW-DF2": [4.6, 6.0, 6.9], "r²SCAN+rVV10": [4.8, 6.1, 7.0], "optB88-vdW": [3.3, 4.9, 6.0], "RPBE": [0.9, 2.9, 4.3], "range": [3.9, 3.2, 2.7], "range_without_RPBE": [1.5, 1.2, 1.0]}}, "backward": {"rev-vdW-DF2_zero_point_change_to_the_top_eV": 0.0, "rev-vdW-DF2_prefactor_over_the_top_at_300_°C_per_s": "6.0e+12", "log10_rate_constant_per_s": {"rev-vdW-DF2": [-12.7, -8.3, -5.1], "r²SCAN+rVV10": [-15.0, -10.1, -6.7], "optB88-vdW": [-12.6, -8.1, -5.0], "RPBE": [-13.0, -8.5, -5.3], "range": [2.4, 2.0, 1.7], "range_without_RPBE": [2.4, 2.0, 1.7]}}, "from_the_gas": {"about": "Of an ideal gas that is trapped at every collision, and then either leaves or takes this step, on 15 sites a nm².", "collisions_per_site_and_s_at_10_Pa": [6500.0, 5900.0, 5500.0], "log10_chance_per_collision": {"rev-vdW-DF2": [-7.6, -6.8, -6.2], "r²SCAN+rVV10": [-6.5, -5.9, -5.5], "optB88-vdW": [-7.8, -7.0, -6.4], "RPBE": [-18.5, -15.9, -13.9], "range": [12.0, 10.0, 8.4], "range_without_RPBE": [1.3, 1.1, 0.9]}}}, "in_rev-vdW-DF2": {"apart": {"SiCl3F*": "no bond to the slab", "Cl*": "Cl to 1 Si", "SiCl2F*": "Si to 1 Ir; Cl to 1 Si"}, "along_the_path": {"before": {"eV_against_the_top_on_the_structures_mesh": -0.69, "parting_Si2–Cl3_Å": 2.04, "bonded": "no bond to the slab"}, "top": {"eV_against_the_top_on_the_structures_mesh": 0.0, "parting_Si2–Cl3_Å": 2.14, "bonded": "Cl to 1 Si (×2)"}, "after": {"eV_against_the_top_on_the_structures_mesh": -1.93, "parting_Si2–Cl3_Å": 3.57, "bonded": "Si to 1 Ir; Cl to 1 Si (×2)"}}, "at_the_top": {"bonds_to_the_slab_Å": {"Cl3–Si(s)": [2.5], "Cl5–Si(s)": [2.51]}, "own_bonds_Å": {"F1–Si2": 1.61, "Si2–Cl3": 2.14, "Si2–Cl4": 2.04, "Si2–Cl5": 2.14}, "bader_charge_e": -0.23, "bader_charges_e": {"F1": -0.84, "Si2": 2.68, "Cl3": -0.68, "Cl4": -0.71, "Cl5": -0.69}, "work_function_eV": {"clean": 4.95, "with_it": 4.95}, "largest_move_of_a_slab_atom_Å": 0.1, "wavenumbers_cm-1": "133i 30 42 50 59 74 110 128 198 285 293 311 468 555 804", "structure_Å": "F1 0.00 0.00 4.24; Si2 -0.11 -0.04 2.63; Cl3 1.27 1.58 2.43; Cl4 -2.14 0.15 2.47; Cl5 0.70 -2.00 2.49; Si(s) 1.69 1.29 -0.02; Si(s) 0.43 -2.10 0.00"}}, "notes": ["SiCl3F* is taken as it lands from the gas, with no full bond from its Si to the slab. A form with one may be much lower, and may be the one in which it lands on another face.", "In RPBE the reactant lies above the free molecule at this structure, so that method's rates here mean little."], "run_times": ["a search for a fragment's poses with the learned potential PET-MAD (101 atoms): 501 s on 16 vCPUs (AMD EPYC).", "a search for a step's saddles with the learned potential PET-MAD (101 atoms): 1,138 s on 16 vCPUs (Intel Xeon).", "rev-vdW-DF2 search for a saddle and its ends in our DFT code, with the learned potential PET-MAD choosing the steps, 2 runs (101 atoms): 553 to 958 s each on 16 vCPUs (AMD EPYC).", "rev-vdW-DF2 relaxation of a slab in our DFT code (96 atoms): 55 s on 16 vCPUs (AMD EPYC).", "rev-vdW-DF2 single point on a slab in our DFT code, with a search for lower electronic states, 3 runs (96 to 101 atoms): 29 to 652 s each on 16 vCPUs (AMD EPYC, Intel Xeon).", "r²SCAN+rVV10 single point on a slab in our DFT code, with a search for lower electronic states, 2 runs (96 to 101 atoms): 116 to 465 s each on 16 vCPUs (AMD EPYC, Intel Xeon).", "optB88-vdW single point on a slab in our DFT code, with a search for lower electronic states, 2 runs (96 to 101 atoms): 31 to 42 s each on 16 vCPUs (AMD EPYC).", "RPBE single point on a slab in our DFT code, with a search for lower electronic states, 2 runs (96 to 101 atoms): 21 to 57 s each on 16 vCPUs (AMD EPYC, Intel Xeon).", "searches for saddles and their ends with a learned potential, and not DFT (101 atoms): 21 s on one shared H100.", "rev-vdW-DF2 force constants of an adsorbate by finite differences in our DFT code (101 atoms): 1,686 s on 16 vCPUs (Intel Xeon)."]}